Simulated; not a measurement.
{"formula": "Ca3Fe2Si4O14", "space_group": "C2/c", "property": "band gap", "method": {"name": "HSE06, without phonons or spin–orbit coupling", "program": "dft", "known_error": "In our tests on 44 magnetic insulators of 3d metals, HSE06 missed the measured gap, mostly an edge of absorption, by 0.7 eV on average, and was usually too wide."}, "notes": ["Excitations within a partly filled d shell can absorb light far below this gap.", "Coordinates of k are in the reciprocal axes of the conventional cell.", "The remaining notes are on the crystal's structure and ground state.", "r²SCAN+U can choose the wrong magnetic order, or give one to a crystal that really has none."], "structure": {"cell": {"a": 16.957, "b": 7.666, "c": 10.036, "beta": 123.7}, "sites": [["Ca", "4e", 0, 0.3437, 0.25], ["Ca", "8f", 0.1995, 0.0337, 0.4615], ["Fe", "4a", 0, 0, 0], ["Fe", "4e", 0, 0.7933, 0.25], ["Si", "8f", 0.1266, 0.3414, 0.6466], ["Si", "8f", 0.1758, 0.2906, 0.153], ["O", "8f", 0.0528, 0.4071, 0.6876], ["O", "8f", 0.0705, 0.0337, 0.723], ["O", "8f", 0.0862, 0.2051, 0.4993], ["O", "8f", 0.0989, 0.1693, 0.0062], ["O", "8f", 0.1667, 0.4938, 0.0905], ["O", "8f", 0.1814, 0.2885, 0.317], ["O", "8f", 0.2228, 0.2763, 0.819]], "relaxed_in": "r²SCAN+U (U = 2.5 eV on Fe)", "starting_structure": "a calculated one from the Materials Project"}, "values": {"band_gap_eV": 3.3, "gap_type": "direct", "valence_top_at": "Γ", "conduction_bottom_at": "Γ", "least_direct_gap_eV": 3.3, "sizes_of_the_largest_moments_within_atomic_spheres_μB": {"Fe": 3.93}}, "ground_state": {"method": "r²SCAN+U", "program": "dft", "energy_above_hull_meV_per_atom": 46, "band_gap_eV": 2.27, "magnetic_order": "ferrimagnetic"}, "notes_on_the_results": {"notes": ["Both edges belong to the spin of the negative moments.", "The conduction bands are as low at the zone-boundary point k = (0.5, 0.5, 0), to within 0.01 eV.", "The remaining notes are on the crystal's structure and ground state.", "Its opposed Fe moments are equal, as in an antiferromagnet, and it counts as ferrimagnetic only because no symmetry relates their sites."]}, "run_times": {"this_property": ["HSE06 single point with band energies (46 atoms, 16 k-points, bands at 3 k-points, spin-polarised): 56 s on 32 vCPUs (AMD EPYC)."]}}